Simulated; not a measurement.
{"film": "amorphous MgSiO₃", "guest": "Nb", "charge": "+3", "method": "Plane-wave PAW DFT in our DFT code, at Γ, in fixed periodic cells with one added atom of the guest. Many starts were proposed by a learned potential, and r²SCAN found every structure here, with a cutoff of 330 eV, coarse grids and a held total spin. Energies are single points at those structures, with a free spin and the program's search for lower electronic states, in r²SCAN, r²SCAN+rVV10 and PBEsol at 570 eV, and in HSE06 and DD-PBE0 at 510 eV. (The cutoffs are smooth, and the program's warnings quote their upper ends, 10% higher.) Another method may prefer another site, spin or path than r²SCAN's. DD-PBE0 is PBE0 with 1/ε∞ of exact exchange, here 0.4. A full shell with a wide gap was tested for a magnetic state only in r²SCAN. There is no spin–orbit coupling, and no thermal or zero-point term. A cell's highest filled and lowest empty Kohn–Sham levels are given where they lie at the guest, shifted for its images, which can put them outside the gap.", "cells": "The film is modelled by 5 periodic cells, with no surface, which were chosen from 8 for a low energy and a wide gap. They were quenched from the melt, with springs to keep hot anions from pairing: 5 by the learned potential NEP89, under 1 GPa, at a median of about 9 K/ps. The learned potential PET-MAD-S 1.6 then annealed each briefly and kept whichever of 210 or more local disturbances lowered it, and r²SCAN+rVV10 relaxed it to zero stress. This record uses 2 of them.", "check_against_measurements": "This film and charge haven't been checked. In the method's main check, which it missed, singly charged ions' barriers in SiO₂ and As₂Se₃ were about a quarter too low. Six looser comparisons were from 56% too low to 31% too high, and four disputed or doubtful measurements were missed by factors of 2 to 9.", "known_errors": "Cells' barriers scatter by a median 21% of their mean. A missed chain leaves a barrier too high, and a missed site too low. Searched twice as hard from another seed, 11 barriers under 2.8 eV moved by a mean of 7% (37% at worst). Higher ones are usually too high: 11 moved by a mean of 12% (39% at worst), mostly downwards. The RPA, at r²SCAN's structures, differed from 113 full shells' barriers by a mean of 4%, and VASP's r²SCAN from 14 barriers by 1%. In cells four times as large, 9 barriers at charge +1 moved by a mean of 1.4%, and 3 other saddles weren't found again. Real films have rarer and deeper traps, and other defects, than a few small cells do.", "film_alone": {"atoms_in_a_cell": {"Mg": 22, "O": 66, "Si": 22}, "density_g_per_cm3": 2.81, "r²SCAN_permittivity_at_Γ_as_a_median_of_three_cells": {"static": 7.14, "optical": 2.53}, "gap_at_Γ_eV": {"r²SCAN": 4.49, "r²SCAN+rVV10": 4.39, "PBEsol": 3.8, "HSE06": 5.57, "DD-PBE0": 7.84}}, "definitions": "A cell's barrier is the highest top on the lowest chain of hops found that takes the guest from its lowest site to a site at least 10 Å away, and counts from the lowest site. The search, in r²SCAN, pulled the guest from the low sites in many directions, ran elastic bands between some of them, converged the saddles that mattered, and relaxed to both sides of each. The other methods were run only at the first site and r²SCAN's one or two highest tops, so they can miss their own highest. It's that atom's own barrier, with no field and no other defect. The charge is the whole cell's, and the barrier has no correction for its images. The film's strain energy is that of its atoms as they stand, with the guest taken away, over the untouched film. Its lasting change compares the last site with the first, each emptied and relaxed. Two of the film's atoms count as bonded up to 0.33 Å over their covalent radii's sum, unless both are Si, Ge, B or P and they share two or more N, O or C neighbours. A bond is listed as broken or made only if their distance also changes by over 0.5 Å, and a metal's contacts with metals, Si or Ge aren't listed.", "this_charge's_mean_energy_over_the_stablest_at_mid-gap_eV": {"r²SCAN": 0.0, "HSE06": 0.01}, "methods_spread_percent_of_r²SCAN's": 13, "methods_agree_on_the_cells'_order": true, "by_cell": {"cell 1": {"search": "5 paths that a learned potential proposed, 219 pulls and 9 bands met 138 sites and 26 converged saddles, in 9,489 force calls, of which the last 4,722 gained little or nothing.", "r²SCAN": {"lowest_site": {"film's_bonds_changed": {"broken": {"Mg–O": 2}, "made": {"Mg–O": 2}}, "neighbours_Å": "O 2.09, O 2.17, O 2.17, O 2.23, O 2.28, O 2.60", "guest's_Bader_charge_e": 2.05, "cell's_moment_μB": 2.0, "guest's_Hirshfeld_moment_μB": 1.63, "highest_filled_level": {"over_the_film's_valence_edge_eV": 0.83, "share_on_the_guest": 0.73}, "lowest_empty_level": {"over_the_film's_valence_edge_eV": 2.56, "share_on_the_guest": 0.65}, "film's_strain_energy_eV": 5.27, "atoms_within_3.6_Å_of_the_guest_xyz": "O 1.90 0.78 -0.38; O 0.80 -2.02 -0.02; O -1.17 0.49 1.77; O -0.99 0.00 -2.00; O 1.14 -0.31 1.95; O 0.20 2.57 0.29; Mg 0.31 -2.22 1.87; Si 1.81 2.29 0.33; Si 0.03 0.33 2.96; O -1.71 -2.19 1.37; Mg -2.97 -0.77 1.70; Mg 3.09 0.20 1.70; Mg -1.16 2.64 2.10; Mg 3.27 -0.16 -1.47"}, "highest_top": {"distance_from_the_lowest_site_Å": 5.6, "film's_bonds_changed_since_then": {"broken": {"Mg–O": 6}, "made": {"Mg–O": 2}}, "neighbours_Å": "O 2.13, O 2.16, O 2.21, O 2.30, O 2.35, O 2.44, O 2.81", "guest's_Bader_charge_e": 2.07, "cell's_moment_μB": 2.0, "guest's_Hirshfeld_moment_μB": 1.64, "highest_filled_level": {"over_the_film's_valence_edge_eV": 0.43, "share_on_the_guest": 0.73}, "lowest_empty_level": {"over_the_film's_valence_edge_eV": 1.88, "share_on_the_guest": 0.72}, "film's_strain_energy_eV": 6.83, "atoms_within_3.6_Å_of_the_guest_xyz": "O 1.10 0.36 -1.79; O 0.25 2.12 -0.31; O -0.17 -0.89 2.02; O -1.66 0.93 1.29; O 2.21 -0.23 0.79; O -0.83 -2.21 -0.58; Si 0.77 1.96 -1.83; O -2.54 0.74 -0.96; Si -1.60 -0.20 2.47; Mg 2.78 -0.69 -1.25; Mg 1.23 0.22 2.93; O 1.62 -2.35 -1.43; Si 0.49 -3.22 -0.53; Si -3.02 1.50 0.48; Mg -0.80 3.32 0.77; O 0.04 2.59 2.42"}, "hops": [{"top_eV": 2.37, "neighbours_at_the_top_Å": "O 2.06, O 2.12, O 2.17, O 2.20, O 2.22, O 2.51", "next_site_eV": 0.76, "neighbours_there_Å": "O 2.06, O 2.08, O 2.08, O 2.12, O 2.24, O 2.28, Mg 3.23", "guest_moves_Å": 2.6, "film's_largest_move_Å": 3.0, "lesser_sites_passed": 3}, {"top_eV": 1.56, "neighbours_at_the_top_Å": "O 2.02, O 2.05, O 2.06, O 2.10, O 2.44", "next_site_eV": 0.2, "neighbours_there_Å": "O 2.07, O 2.16, O 2.19, O 2.19, O 2.21, O 2.22, O 2.50", "guest_moves_Å": 0.5, "film's_largest_move_Å": 2.0, "lesser_sites_passed": 4}, {"top_eV": 2.58, "neighbours_at_the_top_Å": "O 2.00, O 2.08, O 2.15, O 2.17, O 2.68", "next_site_eV": 0.73, "neighbours_there_Å": "O 2.09, O 2.16, O 2.18, O 2.19, O 2.22, O 2.29", "guest_moves_Å": 2.7, "film's_largest_move_Å": 3.0, "lesser_sites_passed": 4}, {"top_eV": 3.18, "neighbours_at_the_top_Å": "O 2.13, O 2.16, O 2.21, O 2.30, O 2.35, O 2.44, O 2.81", "next_site_eV": 2.14, "neighbours_there_Å": "O 2.02, O 2.10, O 2.20, O 2.41, O 2.41, O 2.61", "guest_moves_Å": 2.3, "film's_largest_move_Å": 3.0}, {"top_eV": 2.93, "neighbours_at_the_top_Å": "O 2.11, O 2.13, O 2.15, O 2.16, O 2.29, O 2.38", "next_site_eV": 1.07, "neighbours_there_Å": "O 2.01, O 2.05, O 2.20, O 2.23, O 2.34, O 2.61", "guest_moves_Å": 3.2, "film's_largest_move_Å": 3.3, "lesser_sites_passed": 7}, {"top_eV": 3.14, "neighbours_at_the_top_Å": "O 2.06, O 2.09, O 2.20, O 2.33, O 2.60, O 2.68", "next_site_eV": 1.75, "neighbours_there_Å": "O 2.01, O 2.11, O 2.11, O 2.30, O 2.44, O 2.73", "guest_moves_Å": 4.0, "film's_largest_move_Å": 3.2, "lesser_sites_passed": 4}], "film's_bonds_changed_at_the_end": {"broken": {"Mg–O": 3, "Si–O": 1}, "made": {"Mg–O": 4, "Si–O": 1}}, "lasting_change_in_the_film_eV": 0.07}}, "cell 2": {"search": "7 paths that a learned potential proposed, 350 pulls and 15 bands met 254 sites and 38 converged saddles, in 19,415 force calls, of which the last 4,141 gained little or nothing.", "r²SCAN": {"lowest_site": {"film's_bonds_changed": {"broken": {"Mg–O": 20}, "made": {"Mg–O": 16}}, "neighbours_Å": "O 2.10, O 2.11, O 2.17, O 2.21, O 2.22, O 2.25", "guest's_Bader_charge_e": 2.05, "cell's_moment_μB": 2.0, "guest's_Hirshfeld_moment_μB": 1.58, "highest_filled_level": {"over_the_film's_valence_edge_eV": 1.16, "share_on_the_guest": 0.72}, "lowest_empty_level": {"over_the_film's_valence_edge_eV": 2.55, "share_on_the_guest": 0.68}, "film's_strain_energy_eV": 5.16, "atoms_within_3.6_Å_of_the_guest_xyz": "O -0.18 -1.05 -1.81; O 1.69 -0.99 0.78; O 1.06 1.78 -0.65; O 0.44 1.14 1.84; O -1.56 1.56 0.26; O -0.56 -2.06 0.72; Si 0.95 -2.34 1.33; O -1.81 0.01 2.39; Mg -0.08 2.99 0.46; Si -2.69 0.83 1.19; Si 0.41 -0.15 -3.05; Mg 2.43 0.62 1.83; Si -0.55 0.86 3.10; Mg 0.06 -3.01 -1.29; O 1.95 0.32 -2.64; Si 2.03 1.80 -1.93; O -3.42 -0.25 0.22"}, "highest_top": {"distance_from_the_lowest_site_Å": 3.3, "film's_bonds_changed_since_then": {"broken": {"Mg–O": 6}, "made": {"Mg–O": 4}}, "neighbours_Å": "O 1.99, O 2.04, O 2.28, O 2.46, O 2.60", "guest's_Bader_charge_e": 2.0, "cell's_moment_μB": 2.0, "guest's_Hirshfeld_moment_μB": 1.66, "highest_filled_level": {"over_the_film's_valence_edge_eV": 0.4, "share_on_the_guest": 0.75}, "lowest_empty_level": {"over_the_film's_valence_edge_eV": 1.74, "share_on_the_guest": 0.71}, "film's_strain_energy_eV": 7.29, "atoms_within_3.6_Å_of_the_guest_xyz": "O -0.50 0.06 1.93; O -1.99 -0.01 -0.48; O -0.60 1.69 -1.41; O 1.99 -1.39 0.41; O 1.62 -0.69 -1.91; Si -2.17 1.03 -1.74; O -1.26 -2.12 -1.75; O 2.51 1.71 -0.20; Si -1.73 -0.93 2.56; Si 2.87 -1.24 -1.02; O -1.56 -2.39 1.71; Mg 1.33 0.92 -2.95; Si -0.88 3.27 -0.80; Si 1.88 2.91 0.70; O 1.43 2.42 2.15; Mg -0.40 1.99 2.93"}, "hops": [{"top_eV": 2.56, "neighbours_at_the_top_Å": "O 1.86, O 1.95, O 2.32, O 2.66", "next_site_eV": 1.23, "neighbours_there_Å": "O 1.88, O 1.98, O 2.04, O 2.43", "guest_moves_Å": 3.0, "film's_largest_move_Å": 2.1, "lesser_sites_passed": 2}, {"top_is": "the highest point of a pull or a band, as no saddle converged", "neighbours_at_the_top_Å": "O 1.99, O 2.04, O 2.28, O 2.46, O 2.60", "next_site_eV": 1.05, "neighbours_there_Å": "O 1.98, O 2.10, O 2.12, O 2.23", "guest_moves_Å": 4.1, "film's_largest_move_Å": 2.3, "lesser_sites_passed": 2}, {"top_eV": 2.69, "neighbours_at_the_top_Å": "O 2.05, O 2.18, O 2.26, O 2.27, O 2.54, O 2.72", "next_site_eV": 1.72, "neighbours_there_Å": "O 1.98, O 2.11, O 2.17, O 2.31, O 2.43", "guest_moves_Å": 2.3, "film's_largest_move_Å": 2.1, "lesser_sites_passed": 3}, {"top_eV": 3.04, "top_is": "the highest point of a pull or a band, as no saddle converged", "neighbours_at_the_top_Å": "O 1.98, O 2.08, O 2.08, O 2.37, O 2.51, O 2.79", "next_site_eV": 0.59, "neighbours_there_Å": "O 1.99, O 2.04, O 2.12, O 2.19, O 2.35, O 2.88", "guest_moves_Å": 2.8, "film's_largest_move_Å": 3.4, "lesser_sites_passed": 5}, {"top_eV": 4.18, "neighbours_at_the_top_Å": "O 1.88, O 2.04, O 2.13, O 2.30", "next_site_eV": 1.42, "neighbours_there_Å": "O 1.96, O 2.01, O 2.11, O 2.19, O 2.38", "guest_moves_Å": 4.9, "film's_largest_move_Å": 2.7, "lesser_sites_passed": 8}, {"top_eV": 3.46, "neighbours_at_the_top_Å": "O 1.97, O 2.09, O 2.13, O 2.35, O 2.64", "next_site_eV": 1.45, "neighbours_there_Å": "O 2.06, O 2.09, O 2.18, O 2.23, O 2.28, O 2.31", "guest_moves_Å": 2.8, "film's_largest_move_Å": 2.4, "lesser_sites_passed": 1}], "film's_bonds_changed_at_the_end": {"broken": {"Mg–O": 14, "Si–O": 1}, "made": {"Mg–O": 11, "Si–O": 1}}, "lasting_change_in_the_film_eV": 0.59}}}, "doubts": ["Some of these results are doubtful; see the notes after them."], "notes_on_the_results": {"doubts": ["The highest top in cell 2 is the highest point of a pull or a band, as no saddle converged, so it's rough, and more often too high than too low.", "In cell 2 the guest leaves the film damaged, so a lower way probably exists, which may be a collective one."]}, "run_times": ["further relaxations at one charge, in r²SCAN at the searches' cutoff, in our DFT code, 2 runs (111 atoms): 122 to 147 s each on one H100.", "a stretch of the search for hops, in r²SCAN at the searches' cutoff, in our DFT code, 5 runs (111 atoms): 635 to 2,080 s each on one H100.", "searches for saddles and their ends with a learned potential, and not DFT, 4 runs (111 atoms): 657 to 864 s each on one shared H100.", "saddles from proposed paths, in r²SCAN at the searches' cutoff, in our DFT code, 2 runs (111 atoms): 211 to 356 s each on one H100.", "single points in r²SCAN, with the search for lower states, in our DFT code, 8 runs (110 to 111 atoms): 112 to 934 s each on 8 vCPUs (AMD EPYC 9755).", "single points in r²SCAN, then r²SCAN+rVV10, then PBEsol, with the search for lower states, in our DFT code, 6 runs (111 atoms): 179 to 348 s each on 8 vCPUs (AMD EPYC 9755).", "single points in HSE06, then DD-PBE0, with the search for lower states, in our DFT code, 6 runs (111 atoms): 27 to 46 s each on one H100.", "relaxations of the film with the guest taken out, in r²SCAN at the searches' cutoff, in our DFT code, 2 runs (110 atoms): 263 to 404 s each on 4 vCPUs (AMD EPYC 9755).", "bands that could complete a lower chain, in r²SCAN at the searches' cutoff, in our DFT code (111 atoms): 62 s on one H100."]}